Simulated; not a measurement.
{"subject": "A step of wet etching: the Sn–O bond of Sn(OH)₃–OSi(OH)₃, attacked in water by H₃PO₄, with 3 further water molecules", "context": "The cluster is a free molecule that stands for one site of a silicate of Sn, with no lattice to hold it. A metal starts with at most four neighbours here, fewer than it has in many solids, and so may react far more easily than its film. Its levels include its uptake of water, which is taken to be fast, so they aren't like for like with a nonmetal's. It can take up only the case's own few waters, which it shares with any second metal, so it may still have too few. The etchant is met in hot phosphoric acid. Clusters and etchants are crossed systematically, so this needn't be a workable etch, and one step's rate isn't a film's etch rate.", "cluster_smiles": "O[Si](O)(O)[O:2][Sn:1]([OH])([OH])[OH]", "etchant_smiles": "[OH:3]P(O)(O)=O", "numbered_atoms": "1 is the centre, 2 leaves it, and 3 or an atom like it attacks. Protons on N, O, S and halogens are free to move, so the names are of the starting forms.", "total_charge": 0, "method": {"search": "A learned potential (OrbMol-v2), with a correction for the solvent that we fitted to DFT, searched at random for the complexes, intermediates and saddles, with protons passing directly or by way of the other molecules. It kept only paths on which the named etchant breaks the named bond, though a water may bind the centre too, and which leave the cluster's other bonds whole. So an attack by another of the molecules, on another bond or on a capping group may be faster. It also left out structures with a further bridge to a metal, which can be much lower. Most of that search ran on a quicker network that we taught to copy the potential, which then refined the lowest. A second search tried more of the waters on each metal, and other ways of sharing them and their protons, at the minima and saddles of the likelier paths, and a third did so again at those that then seemed to decide the barrier. DFT converged those that seemed clearly lower, and ωB97M-V chose among them. B3LYP-D4 binds each of a metal's ligands about 10 kJ/mol more weakly than ωB97M-V. That, and its liking for H₃O⁺, were then allowed for in choosing those forms, the paths and the side wells. All structures are closed shells, so no path by way of radicals, or of the solid's own electrons and holes, was searched.", "structures_and_vibrations": "B3LYP-D4 in PySCF, in a C-PCM continuum of water with SMD's radii (but at least 2 Å for metals), then converged the lowest candidates, followed each saddle downhill to both its ends by relaxations in short steps, and gave the vibrations, by differences of its forces. Its basis is def2-SVP on H to F, and def2-TZVP on heavier atoms without the main groups' f functions, with diffuse functions on N, chalcogens and halogens. Every structure, vibration and energy here is from DFT or beyond. ", "energies": "Final energies are single points by PySCF, in the def2-TZVPD basis with density fitting, in SMD's continuum of water at 25 °C, with SMD18's radii for Br and I and at least 2 Å for each metal. Elements past Kr have def2's scalar-relativistic core potentials, and there is no other relativity, no spin–orbit coupling and no counterpoise correction. The second continuum is C-PCM, with 1.2 times the van der Waals radii (1.32 Å for H, and at least 2.4 Å for metals) and no surface tensions. The values in a vacuum are on the same structures. There most ions with two or more negative charges don't bind their last electrons, which only the basis holds in. CCSD(T) is a composite estimate of its basis limit in a vacuum, with ωB97M-V's solvation energy added: Hartree–Fock in quadruple zeta, MP2's correlation extrapolated from triple and quadruple zeta (both by PySCF), and Psi4's DLPNO-CCSD(T) less its local MP2 in triple zeta, with its normal cut-offs, but for a tight one on pairs and looser ones on triples. The bases are jun-cc-pV(n+d)Z for H, B to F and Al to Cl, cc-pwCVnZ for the d block, and aug-cc-pwCVnZ less its highest diffuse shell for the heavier p block, with core potentials from Cu on. The d block's outer cores and the heavier p block's d shells are correlated, and other cores are frozen. On 14 small reactions of ours, the local approximation was 0.014 eV (0.6% of their mean size) from canonical CCSD(T) on average, and at most 0.04 eV (3%), and bound every complex a little too weakly.", "charges_and_bond_orders": "Charges, Wiberg's bond orders (both in intrinsic atomic orbitals) and frontier levels are ωB97M-V's in SMD. Atoms are numbered by their lines in that point's own structure, and angles are in degrees.", "free_energies": "A free energy adds to each method's energy the zero-point and thermal terms of a rigid rotor and harmonic oscillator, with Grimme's free-rotor entropy for soft modes, at 1 mol/L. Each state is the lowest arrangement that was found for it, with no symmetry number or entropy of conformers, so values are for one bond. Changes of conformer and of hydrogen bonds, the moves of protons away from an intermediate's centre or within the reactants' and products' complexes, and a metal's uptake of water are all taken to be fast.", "barriers_and_rates": "The barrier is the largest rise in free energy along the path, from the separate reactants, their complex, or any intermediate that is reached before that rise's top. B3LYP-D4, with estimated thermal terms, judges which minima off the path are so reached. But where such a minimum seemed deep enough to raise the barrier, and its way in lay within about 30 kJ/mol of that top, ωB97M-V at 25 °C settles it for all methods. Every method's barrier is along the path that is lowest by ωB97M-V, which needn't be its own lowest. Rates are Eyring's, with no tunnelling or recrossing. The continuum is that of pure water at 25 °C at every temperature, which is a rough stand-in for a hot or concentrated bath, and its own entropy is counted in the energy. Bringing molecules together costs a gas's entropy here, so a barrier from the separate reactants probably grows too fast with temperature, by roughly 15 kJ/mol in 100 K, and these rates give no reliable activation energy."}, "known_errors": "These calculations missed their check against measurements, in every method. On 31 measured rates of molecules in water, ωB97M-V's barriers are 13 kJ/mol (17%) off on average, which is over a hundredfold in rate. It orders 49 of 53 clearly different pairs of molecules' rates rightly, but its differences are about as far off as the measured ones are large. Against 19 etch rates of Si, Ge and their compounds, each taken as one site's barrier, it's 27 kJ/mol (30%) off, and orders only 16 of 21 clear pairs rightly, so it doesn't predict selectivities. Its 22 activation energies are 30 kJ/mol (51%) too low on average. No molecule tested an oxidation, fluoride's attack on Si, or any bond of Si or Ge but Si–O, and nothing tested HfO₂, ZrO₂, a low-k film or any III–V compound but AlN. For metals, ωB97M-V's barriers are 15 kJ/mol (29%) too low on average for eight exchanges on dissolved Al and Ga. Against nine etch rates of metals' oxides they are 44 (54%) too low, and order only 8 of 14 clear pairs rightly. In our own tests, three new searches in place of the one, with an earlier and less thorough way of following them up, moved 102 barriers by 4 kJ/mol (6%) on average, 13 of them by over 10, and by at most 26. Converging and vibrating the structures again in a triple-zeta basis on every atom moved 21 smaller cases' barriers by 1.2 kJ/mol (1.4%) on average, and by at most 4. The forces leave out the grid's response. Adding it, on a finer grid, moved 34 structures' free energies by 0.3 kJ/mol on average (0.4% of a typical barrier), and by at most 3.", "separate_reactants": {"about": "The zero of every level is the cluster alone at 1 mol/L, and the etchant together with its waters at 1 mol/L, each in the continuum. Its metal has taken up no more water there, so the other levels include any that it then binds.", "cluster": {"centre": "Sn6", "centre's_charge": 2.06, "centre's_neighbours": [{"atoms": "Sn6–O5", "group": "O(Si), which leaves", "length_ang": 1.978, "bond_order": 0.63, "charge": -1.03, "hydrogen_bonds_accepted": 0}, {"atoms": "Sn6–O7", "group": "OH", "length_ang": 1.991, "bond_order": 0.67, "charge": -0.89, "hydrogen_bonds_accepted": 1, "angle_from_the_leaving_atom": 98}, {"atoms": "Sn6–O8", "group": "OH", "length_ang": 1.969, "bond_order": 0.74, "charge": -0.9, "hydrogen_bonds_accepted": 0, "angle_from_the_leaving_atom": 113}, {"atoms": "Sn6–O9", "group": "OH", "length_ang": 1.967, "bond_order": 0.74, "charge": -0.9, "hydrogen_bonds_accepted": 0, "angle_from_the_leaving_atom": 111}], "highest_filled_eV": -11.236, "lowest_empty_eV": -0.272}, "etchant_with_its_waters": {"molecules": "H₃PO₄ + 3 H₂O", "highest_filled_eV": -11.023, "imaginary_modes_counted_as_real_per_cm": ["14i"]}}, "mechanism": "binding first: the metal takes a new group, beside its waters or in place of one, and the bond breaks afterwards", "lowest_path_found": [{"point": "the reactants' complex", "molecules": "SiSnH₁₁O₉⁺ + H₂PO₄⁻ + H₂O", "free_energy_at_25_C_kJ_per_mol": {"ωB97M-V": -44.6, "PBE0-D3(BJ)": -37.9, "r²SCAN-D4": -54.6, "LC-ωPBE-D3(BJ)": -42.9}, "energy_without_thermal_terms_by_ωB97M-V_kJ_per_mol": -132.8, "centre": "Sn6", "centre's_charge": 2.0, "centre's_neighbours": [{"atoms": "Sn6–O5", "group": "O(Si), which leaves", "length_ang": 1.992, "bond_order": 0.58, "charge": -1.04, "hydrogen_bonds_accepted": 0}, {"atoms": "Sn6–O7", "group": "OH₂", "length_ang": 2.152, "bond_order": 0.38, "charge": -0.73, "hydrogen_bonds_accepted": 0, "angle_from_the_leaving_atom": 87}, {"atoms": "Sn6–O8", "group": "OH₂", "length_ang": 2.179, "bond_order": 0.35, "charge": -0.71, "hydrogen_bonds_accepted": 0, "angle_from_the_leaving_atom": 86}, {"atoms": "Sn6–O15", "group": "OH", "length_ang": 1.994, "bond_order": 0.67, "charge": -0.93, "hydrogen_bonds_accepted": 0, "angle_from_the_leaving_atom": 165}, {"atoms": "Sn6–O16", "group": "OH₂", "length_ang": 2.214, "bond_order": 0.32, "charge": -0.69, "hydrogen_bonds_accepted": 0, "angle_from_the_leaving_atom": 83}, {"atoms": "Sn6–O17", "group": "OH", "length_ang": 2.046, "bond_order": 0.54, "charge": -0.86, "hydrogen_bonds_accepted": 2, "angle_from_the_leaving_atom": 94}]}, {"point": "saddle 1", "what": "Between the two ends of its descents, Sn6–O14 forms and H26 moves from O14 to O16.", "unstable_mode_per_cm": "46i", "that_mode_mostly_changes": ["Sn6–O14"], "free_energy_at_25_C_kJ_per_mol": {"ωB97M-V": -10.5, "PBE0-D3(BJ)": -12.5, "r²SCAN-D4": -23.6, "LC-ωPBE-D3(BJ)": -11.2, "ωB97M-V in C-PCM": -19.3}, "energy_without_thermal_terms_by_ωB97M-V_kJ_per_mol": -93.5, "centre": "Sn6", "centre's_charge": 1.99, "centre's_neighbours": [{"atoms": "Sn6–O5", "group": "O(Si), which leaves", "length_ang": 1.986, "bond_order": 0.59, "charge": -1.03, "hydrogen_bonds_accepted": 0}, {"atoms": "Sn6–O7", "group": "OH", "length_ang": 2.021, "bond_order": 0.6, "charge": -0.86, "hydrogen_bonds_accepted": 1, "angle_from_the_leaving_atom": 151}, {"atoms": "Sn6–O8", "group": "OH", "length_ang": 2.039, "bond_order": 0.57, "charge": -0.87, "hydrogen_bonds_accepted": 1, "angle_from_the_leaving_atom": 96}, {"atoms": "Sn6–O9", "group": "OH", "length_ang": 1.991, "bond_order": 0.68, "charge": -0.93, "hydrogen_bonds_accepted": 0, "angle_from_the_leaving_atom": 99}, {"atoms": "Sn6–O14", "group": "OH(P)", "length_ang": 2.954, "bond_order": 0.07, "charge": -0.86, "hydrogen_bonds_accepted": 1, "angle_from_the_leaving_atom": 78}, {"atoms": "Sn6–O15", "group": "OH₂", "length_ang": 2.208, "bond_order": 0.34, "charge": -0.72, "hydrogen_bonds_accepted": 0, "angle_from_the_leaving_atom": 85}], "other_changing_bonds": [{"atoms": "O14–H26", "length_ang": 1.039, "bond_order": 0.62}, {"atoms": "O16–H26", "length_ang": 1.495, "bond_order": 0.2}]}, {"point": "intermediate 1", "what": "an intermediate with the bond whole, and a new group other than water on the metal", "molecules": "SiSnH₁₁PO₁₂ + 2 H₂O", "free_energy_at_25_C_kJ_per_mol": {"ωB97M-V": -69.8, "PBE0-D3(BJ)": -65.3, "r²SCAN-D4": -81.3, "LC-ωPBE-D3(BJ)": -70.6, "ωB97M-V in C-PCM": -71.6}, "energy_without_thermal_terms_by_ωB97M-V_kJ_per_mol": -160.4, "centre": "Sn6", "centre's_charge": 1.99, "centre's_neighbours": [{"atoms": "Sn6–O5", "group": "O(Si), which leaves", "length_ang": 2.016, "bond_order": 0.56, "charge": -1.04, "hydrogen_bonds_accepted": 0}, {"atoms": "Sn6–O7", "group": "OH₂", "length_ang": 2.162, "bond_order": 0.36, "charge": -0.71, "hydrogen_bonds_accepted": 0, "angle_from_the_leaving_atom": 93}, {"atoms": "Sn6–O8", "group": "OH", "length_ang": 1.994, "bond_order": 0.66, "charge": -0.93, "hydrogen_bonds_accepted": 0, "angle_from_the_leaving_atom": 97}, {"atoms": "Sn6–O9", "group": "OH₂", "length_ang": 2.18, "bond_order": 0.36, "charge": -0.72, "hydrogen_bonds_accepted": 0, "angle_from_the_leaving_atom": 92}, {"atoms": "Sn6–O14", "group": "O(P)", "length_ang": 2.032, "bond_order": 0.52, "charge": -1.01, "hydrogen_bonds_accepted": 0, "angle_from_the_leaving_atom": 95}, {"atoms": "Sn6–O15", "group": "OH₂", "length_ang": 2.153, "bond_order": 0.38, "charge": -0.72, "hydrogen_bonds_accepted": 0, "angle_from_the_leaving_atom": 178}]}, {"point": "saddle 2", "what": "Between the two ends of its descents, H26 moves from O16 to O5 and H30 moves from O9 to O16.", "unstable_mode_per_cm": "626i", "that_mode_mostly_changes": ["O16–H26", "O5–H26"], "free_energy_at_25_C_kJ_per_mol": {"ωB97M-V": -40.5, "PBE0-D3(BJ)": -41.7, "r²SCAN-D4": -60.1, "LC-ωPBE-D3(BJ)": -42.8, "ωB97M-V in C-PCM": -51.7}, "energy_without_thermal_terms_by_ωB97M-V_kJ_per_mol": -118.1, "centre": "Sn6", "centre's_charge": 1.97, "centre's_neighbours": [{"atoms": "Sn6–O5", "group": "OH(Si), which leaves", "length_ang": 2.168, "bond_order": 0.37, "charge": -0.94, "hydrogen_bonds_accepted": 0}, {"atoms": "Sn6–O7", "group": "OH", "length_ang": 2.069, "bond_order": 0.51, "charge": -0.85, "hydrogen_bonds_accepted": 2, "angle_from_the_leaving_atom": 88}, {"atoms": "Sn6–O8", "group": "OH", "length_ang": 2.013, "bond_order": 0.63, "charge": -0.95, "hydrogen_bonds_accepted": 0, "angle_from_the_leaving_atom": 97}, {"atoms": "Sn6–O9", "group": "OH", "length_ang": 2.04, "bond_order": 0.57, "charge": -0.89, "hydrogen_bonds_accepted": 1, "angle_from_the_leaving_atom": 89}, {"atoms": "Sn6–O14", "group": "O(P)", "length_ang": 2.077, "bond_order": 0.45, "charge": -1.01, "hydrogen_bonds_accepted": 0, "angle_from_the_leaving_atom": 85}, {"atoms": "Sn6–O15", "group": "OH₂", "length_ang": 2.187, "bond_order": 0.35, "charge": -0.72, "hydrogen_bonds_accepted": 0, "angle_from_the_leaving_atom": 170}], "other_changing_bonds": [{"atoms": "O5–H26", "length_ang": 1.209, "bond_order": 0.41}, {"atoms": "O9–H30", "length_ang": 1.615, "bond_order": 0.15}, {"atoms": "O16–H26", "length_ang": 1.212, "bond_order": 0.41}]}, {"point": "intermediate 2", "what": "an intermediate with the bond whole, and a new group other than water on the metal", "molecules": "SiSnH₁₁PO₁₂ + 2 H₂O", "free_energy_at_25_C_kJ_per_mol": {"ωB97M-V": -44.8, "PBE0-D3(BJ)": -43.1, "r²SCAN-D4": -59.0, "LC-ωPBE-D3(BJ)": -44.8, "ωB97M-V in C-PCM": -57.8}, "energy_without_thermal_terms_by_ωB97M-V_kJ_per_mol": -125.9, "centre": "Sn6", "centre's_charge": 1.97, "centre's_neighbours": [{"atoms": "Sn6–O5", "group": "OH(Si), which leaves", "length_ang": 2.233, "bond_order": 0.3, "charge": -0.88, "hydrogen_bonds_accepted": 0}, {"atoms": "Sn6–O7", "group": "OH", "length_ang": 2.066, "bond_order": 0.51, "charge": -0.85, "hydrogen_bonds_accepted": 2, "angle_from_the_leaving_atom": 85}, {"atoms": "Sn6–O8", "group": "OH", "length_ang": 2.007, "bond_order": 0.64, "charge": -0.94, "hydrogen_bonds_accepted": 0, "angle_from_the_leaving_atom": 94}, {"atoms": "Sn6–O9", "group": "OH", "length_ang": 2.023, "bond_order": 0.6, "charge": -0.9, "hydrogen_bonds_accepted": 1, "angle_from_the_leaving_atom": 89}, {"atoms": "Sn6–O14", "group": "O(P)", "length_ang": 2.078, "bond_order": 0.45, "charge": -1.01, "hydrogen_bonds_accepted": 0, "angle_from_the_leaving_atom": 85}, {"atoms": "Sn6–O15", "group": "OH₂", "length_ang": 2.17, "bond_order": 0.36, "charge": -0.72, "hydrogen_bonds_accepted": 0, "angle_from_the_leaving_atom": 171}]}, {"point": "saddle 3", "what": "Between the two ends of its descents, Sn6–O5 breaks.", "unstable_mode_per_cm": "25i", "that_mode_mostly_changes": ["O5–Sn6"], "free_energy_at_25_C_kJ_per_mol": {"ωB97M-V": -19.4, "PBE0-D3(BJ)": -17.0, "r²SCAN-D4": -27.3, "LC-ωPBE-D3(BJ)": -17.2, "ωB97M-V in C-PCM": -30.4}, "energy_without_thermal_terms_by_ωB97M-V_kJ_per_mol": -99.6, "centre": "Sn6", "centre's_charge": 1.99, "centre's_neighbours": [{"atoms": "Sn6–O5", "group": "OH(Si), which leaves", "length_ang": 3.149, "bond_order": 0.04, "charge": -0.9, "hydrogen_bonds_accepted": 1}, {"atoms": "Sn6–O7", "group": "OH", "length_ang": 2.058, "bond_order": 0.53, "charge": -0.86, "hydrogen_bonds_accepted": 2, "angle_from_the_leaving_atom": 83}, {"atoms": "Sn6–O8", "group": "OH", "length_ang": 1.98, "bond_order": 0.71, "charge": -0.92, "hydrogen_bonds_accepted": 0, "angle_from_the_leaving_atom": 61}, {"atoms": "Sn6–O9", "group": "OH₂", "length_ang": 2.185, "bond_order": 0.37, "charge": -0.73, "hydrogen_bonds_accepted": 0, "angle_from_the_leaving_atom": 90}, {"atoms": "Sn6–O14", "group": "O(P)", "length_ang": 2.043, "bond_order": 0.48, "charge": -1.0, "hydrogen_bonds_accepted": 0, "angle_from_the_leaving_atom": 67}, {"atoms": "Sn6–O15", "group": "OH", "length_ang": 1.98, "bond_order": 0.71, "charge": -0.91, "hydrogen_bonds_accepted": 0, "angle_from_the_leaving_atom": 177}], "other_imaginary_modes_counted_as_real_per_cm": ["5i"]}, {"point": "the products' complex", "molecules": "SnH₉PO₉ + SiH₄O₄ + H₂O", "free_energy_at_25_C_kJ_per_mol": {"ωB97M-V": -63.6, "PBE0-D3(BJ)": -58.5, "r²SCAN-D4": -74.4, "LC-ωPBE-D3(BJ)": -62.1, "ωB97M-V in C-PCM": -69.4}, "energy_without_thermal_terms_by_ωB97M-V_kJ_per_mol": -145.8, "centre": "Sn6", "centre's_charge": 1.98, "centre's_neighbours": [{"atoms": "Sn6–O5", "group": "OH(Si), which leaves", "length_ang": 4.073, "bond_order": 0, "charge": -0.87, "hydrogen_bonds_accepted": 1}, {"atoms": "Sn6–O7", "group": "OH", "length_ang": 2.029, "bond_order": 0.58, "charge": -0.89, "hydrogen_bonds_accepted": 1}, {"atoms": "Sn6–O8", "group": "OH", "length_ang": 2.04, "bond_order": 0.56, "charge": -0.89, "hydrogen_bonds_accepted": 1}, {"atoms": "Sn6–O9", "group": "OH", "length_ang": 2.017, "bond_order": 0.62, "charge": -0.95, "hydrogen_bonds_accepted": 0}, {"atoms": "Sn6–O10", "group": "O(P)", "length_ang": 2.084, "bond_order": 0.44, "charge": -1.0, "hydrogen_bonds_accepted": 0}, {"atoms": "Sn6–O15", "group": "OH₂", "length_ang": 2.192, "bond_order": 0.34, "charge": -0.71, "hydrogen_bonds_accepted": 0}, {"atoms": "Sn6–O17", "group": "OH₂", "length_ang": 2.195, "bond_order": 0.34, "charge": -0.71, "hydrogen_bonds_accepted": 0}]}], "barrier": {"at_25_C_kJ_per_mol": {"ωB97M-V": 50.4, "PBE0-D3(BJ)": 48.3, "r²SCAN-D4": 53.9, "LC-ωPBE-D3(BJ)": 53.4, "ωB97M-V in C-PCM": 41.2}, "range_over_the_methods_kJ_per_mol": 12.7, "that_range_as_percent_of_ωB97M-V's_barrier": 25, "by_ωB97M-V_it_runs": "from intermediate 1 to saddle 3", "its_parts_by_ωB97M-V_kJ_per_mol": {"energy_in_a_vacuum": -10.6, "the_continuum": 71.4, "zero_point_energy": -6.9, "thermal_enthalpy": 1.1, "minus_T_times_entropy": -4.5}, "the_same_rise_by_the_structures'_B3LYP-D4_kJ_per_mol": 49.7}, "rates": [{"celsius": 25, "barrier_by_ωB97M-V_kJ_per_mol": 50.4, "log10_of_the_rate_per_second_with_1_mol_per_L_of_etchant": {"ωB97M-V": 4.0, "PBE0-D3(BJ)": 4.3, "r²SCAN-D4": 3.3, "LC-ωPBE-D3(BJ)": 3.4, "ωB97M-V in C-PCM": 5.6}}, {"celsius": 80, "barrier_by_ωB97M-V_kJ_per_mol": 50.0, "log10_of_the_rate_per_second_with_1_mol_per_L_of_etchant": {"ωB97M-V": 5.5, "PBE0-D3(BJ)": 5.8, "r²SCAN-D4": 5.0, "LC-ωPBE-D3(BJ)": 5.0, "ωB97M-V in C-PCM": 6.8}}, {"celsius": 160, "barrier_by_ωB97M-V_kJ_per_mol": 49.4, "log10_of_the_rate_per_second_with_1_mol_per_L_of_etchant": {"ωB97M-V": 7.0, "PBE0-D3(BJ)": 7.3, "r²SCAN-D4": 6.6, "LC-ωPBE-D3(BJ)": 6.6, "ωB97M-V in C-PCM": 8.0}}], "other_minima": [{"point": "intermediate 3", "what": "an intermediate with the bond whole, and a new group other than water on the metal", "molecules": "SiSnH₉PO₁₁ + 3 H₂O", "free_energy_at_25_C_kJ_per_mol": {"ωB97M-V": -61.9, "PBE0-D3(BJ)": -59.5, "r²SCAN-D4": -70.6, "LC-ωPBE-D3(BJ)": -61.4, "ωB97M-V in C-PCM": -70.4}, "energy_without_thermal_terms_by_ωB97M-V_kJ_per_mol": -145.1, "centre": "Sn6", "centre's_charge": 1.99, "centre's_neighbours": [{"atoms": "Sn6–O5", "group": "O(Si), which leaves", "length_ang": 2.005, "bond_order": 0.56, "charge": -1.04, "hydrogen_bonds_accepted": 0}, {"atoms": "Sn6–O7", "group": "OH₂", "length_ang": 2.178, "bond_order": 0.36, "charge": -0.72, "hydrogen_bonds_accepted": 0, "angle_from_the_leaving_atom": 88}, {"atoms": "Sn6–O8", "group": "OH₂", "length_ang": 2.124, "bond_order": 0.41, "charge": -0.73, "hydrogen_bonds_accepted": 0, "angle_from_the_leaving_atom": 92}, {"atoms": "Sn6–O9", "group": "OH", "length_ang": 1.992, "bond_order": 0.67, "charge": -0.93, "hydrogen_bonds_accepted": 0, "angle_from_the_leaving_atom": 103}, {"atoms": "Sn6–O10", "group": "O(P)", "length_ang": 2.167, "bond_order": 0.38, "charge": -1.01, "hydrogen_bonds_accepted": 1, "angle_from_the_leaving_atom": 91}, {"atoms": "Sn6–O14", "group": "O(P)", "length_ang": 2.12, "bond_order": 0.43, "charge": -1.03, "hydrogen_bonds_accepted": 0, "angle_from_the_leaving_atom": 158}], "imaginary_modes_counted_as_real_per_cm": ["16i"]}], "ways_into_side_wells": [{"from": "intermediate 1", "to": "intermediate 3", "point": "saddle 4", "what": "Between the two ends of its descents, Sn6–O10 forms.", "unstable_mode_per_cm": "79i", "that_mode_mostly_changes": ["Sn6–O10"], "free_energy_at_25_C_kJ_per_mol": {"ωB97M-V": -29.3, "PBE0-D3(BJ)": -27.2, "r²SCAN-D4": -37.9, "LC-ωPBE-D3(BJ)": -27.7, "ωB97M-V in C-PCM": -31.4}, "energy_without_thermal_terms_by_ωB97M-V_kJ_per_mol": -118.3, "centre": "Sn6", "centre's_charge": 2.01, "centre's_neighbours": [{"atoms": "Sn6–O5", "group": "O(Si), which leaves", "length_ang": 1.972, "bond_order": 0.63, "charge": -1.02, "hydrogen_bonds_accepted": 0}, {"atoms": "Sn6–O7", "group": "OH₂", "length_ang": 2.116, "bond_order": 0.43, "charge": -0.73, "hydrogen_bonds_accepted": 0, "angle_from_the_leaving_atom": 93}, {"atoms": "Sn6–O8", "group": "OH₂", "length_ang": 2.187, "bond_order": 0.36, "charge": -0.71, "hydrogen_bonds_accepted": 0, "angle_from_the_leaving_atom": 89}, {"atoms": "Sn6–O9", "group": "OH", "length_ang": 1.975, "bond_order": 0.71, "charge": -0.92, "hydrogen_bonds_accepted": 0, "angle_from_the_leaving_atom": 112}, {"atoms": "Sn6–O10", "group": "O(P)", "length_ang": 2.773, "bond_order": 0.1, "charge": -1.06, "hydrogen_bonds_accepted": 1, "angle_from_the_leaving_atom": 79}, {"atoms": "Sn6–O14", "group": "O(P)", "length_ang": 2.015, "bond_order": 0.56, "charge": -1.0, "hydrogen_bonds_accepted": 0, "angle_from_the_leaving_atom": 137}]}], "net_reaction": {"about": "That bond's reaction with the neutral reagent, between separate molecules in the continuum with no explicit water, each at 1 mol/L but for water, which is pure. Against eight measured equilibria, ωB97M-V's net reactions are 28 kJ/mol (109%) too favourable for the four in which HF replaces a borate's OH, and 6 (47%) off on average for the rest.", "smiles": "O=P(O)(O)O + O[Si](O)(O)[O][Sn]([OH])([OH])[OH] >> O=P(O)(O)[O][Sn]([OH])([OH])[OH] + O[Si](O)(O)O", "free_energy_at_25_C_kJ_per_mol": {"ωB97M-V": -9.9, "PBE0-D3(BJ)": -11.4, "r²SCAN-D4": -10.5, "LC-ωPBE-D3(BJ)": -10.6, "CCSD(T)": -9.5, "ωB97M-V in C-PCM": -3.7}, "energy_without_thermal_terms_by_ωB97M-V_kJ_per_mol": -7.8}, "other_saddles_or_held_points": {"about": "These are the structures' own B3LYP-D4 energies, with no thermal terms, above the reactants' complex. None is on the paths above.", "list": [{"between": ["intermediate 1", "an intermediate with the bond whole, and a new group other than water on the metal"], "is_a_saddle": true, "energy_kJ_per_mol": 14.4, "changing_bonds_ang": ["O–H 1.69", "O–H 1.15", "O–H 1.27"]}, {"between": ["intermediate 3", "an intermediate with the bond whole, and a new group other than water on the metal"], "is_a_saddle": true, "energy_kJ_per_mol": 19.4, "changing_bonds_ang": ["O–H 1.21", "O–H 1.21"]}, {"between": ["intermediate 2", "an intermediate with the bond whole, and a new group other than water on the metal"], "is_a_saddle": true, "energy_kJ_per_mol": 32.1, "changing_bonds_ang": ["Sn–O 2.69"]}, {"between": ["the reactants' complex", "an intermediate with the bond whole, and a new group other than water on the metal"], "is_a_saddle": true, "energy_kJ_per_mol": 37.7, "changing_bonds_ang": ["Sn–O 3.40"]}, {"between": ["intermediate 2", "an intermediate with the bond whole, and a new group other than water on the metal"], "is_a_saddle": true, "energy_kJ_per_mol": 40.7, "changing_bonds_ang": ["Sn–O 2.95"]}, {"between": ["the products' complex", "an intermediate with the bond whole, and a new group other than water on the metal"], "is_a_saddle": true, "energy_kJ_per_mol": 51.0, "changing_bonds_ang": ["O–Sn 3.23"]}, {"between": ["an intermediate with the bond whole, and a new group other than water on the metal", "an intermediate with the bond whole, and a new group other than water on the metal"], "is_a_saddle": true, "energy_kJ_per_mol": 55.7, "changing_bonds_ang": ["O–H 1.21", "O–H 1.22"]}, {"between": ["the reactants' complex", "intermediate 2"], "is_a_saddle": true, "energy_kJ_per_mol": 61.8, "changing_bonds_ang": ["Sn–O 3.01"]}, {"between": ["intermediate 2", "an intermediate with the bond whole, and a new group other than water on the metal"], "is_a_saddle": true, "energy_kJ_per_mol": 64.2, "changing_bonds_ang": ["O–H 1.68", "O–H 1.21", "O–H 1.21"]}]}, "starts_in_the_search": 9998, "doubts": ["Some of these results are doubtful; see the notes after them."], "series": ["M(OH)₃–OSi(OH)₃, in which what changes is the element M", "Sn(OH)₃–OSi(OH)₃ with each etchant"], "structures_ang": {"the separate cluster": ["O 0.504 0.751 -1.901", "Si 0.842 1.477 -0.471", "O 2.439 1.799 -0.317", "O 0.208 2.984 -0.417", "O 0.300 0.541 0.753", "Sn -0.671 -1.180 0.846", "O -0.505 -1.707 -1.067", "O -2.489 -0.993 1.578", "O 0.161 -2.402 2.144", "H 0.115 -0.151 -1.858", "H 3.061 1.056 -0.338", "H -0.752 3.082 -0.500", "H -1.252 -2.238 -1.394", "H -3.032 -0.382 1.050", "H 1.071 -2.635 1.892"], "the reactants' complex": ["O 2.693 1.196 -0.885", "Si 1.073 1.422 -0.918", "O 0.414 0.393 -2.042", "O 0.864 2.978 -1.373", "O 0.381 1.137 0.519", "Sn -0.837 -0.242 1.281", "O 0.940 -1.340 1.800", "O -2.445 1.173 0.881", "O -1.944 3.049 -0.931", "O 2.520 -1.457 -0.156", "P 2.234 -2.462 -1.271", "O 2.112 -1.645 -2.646", "O 3.206 -3.570 -1.478", "O 0.789 -3.091 -1.011", "O -2.035 -1.305 2.469", "O -0.556 0.938 3.134", "O -1.052 -1.249 -0.487", "H 2.902 0.266 -0.628", "H 0.073 -2.419 -0.800", "H -0.074 3.258 -1.307", "H 0.780 -2.237 2.142", "H -3.326 0.793 0.719", "H -2.381 2.846 -1.775", "H 1.621 -1.422 1.009", "H 1.520 -0.852 -2.565", "H -0.270 -0.219 -1.667", "H -2.326 -2.115 2.019", "H -0.535 0.431 3.966", "H -2.276 1.873 0.176", "H 0.230 1.513 3.137", "H -1.961 -1.537 -0.666", "H -2.332 3.894 -0.648"], "saddle 1": ["O -2.605 -1.527 -1.004", "Si -2.374 -0.750 0.442", "O -2.539 0.868 0.302", "O -3.561 -1.160 1.494", "O -0.907 -1.211 0.906", "Sn 0.939 -0.641 1.368", "O 2.612 0.430 0.998", "O 0.387 0.835 2.661", "O 1.462 -2.182 2.515", "O 2.195 2.794 0.041", "P 0.630 2.976 0.025", "O 0.122 3.108 1.502", "O 0.226 4.115 -0.822", "O 0.054 1.554 -0.399", "O 1.520 -1.726 -0.465", "O 0.413 0.761 -2.777", "O -0.280 -1.837 -2.351", "H -3.427 -1.371 -1.494", "H -1.722 1.319 0.001", "H -3.772 -2.099 1.610", "H 3.171 -0.039 0.357", "H -0.440 0.611 3.119", "H -0.257 -2.568 -2.988", "H 2.459 1.890 0.430", "H 0.207 2.235 2.040", "H 0.235 1.249 -1.375", "H 1.858 -2.618 -0.269", "H 0.813 -1.832 -1.182", "H 1.347 0.808 -3.036", "H 0.192 -0.202 -2.755", "H -1.188 -1.819 -1.958", "H 2.234 -1.969 3.064"], "intermediate 1": ["O 2.370 1.462 -1.620", "Si 0.774 1.586 -1.960", "O 0.352 0.210 -2.767", "O 0.566 2.835 -3.002", "O -0.134 1.790 -0.637", "Sn -0.603 0.694 0.988", "O -2.495 0.066 0.150", "O -1.447 2.157 2.049", "O 1.374 0.973 1.863", "O 2.527 -0.572 0.196", "P 1.487 -1.663 -0.065", "O 1.475 -2.012 -1.627", "O 1.681 -2.947 0.686", "O 0.060 -1.064 0.213", "O -1.079 -0.539 2.689", "O -2.255 -0.559 -2.395", "O 0.224 -2.735 2.956", "H 2.587 0.751 -0.965", "H -0.599 -0.055 -2.724", "H 0.675 3.738 -2.669", "H -3.220 0.706 0.262", "H -1.414 2.991 1.553", "H 2.014 0.422 1.280", "H -2.457 -0.174 -0.830", "H 1.127 -1.259 -2.173", "H 0.837 -2.707 3.707", "H -1.102 -0.077 3.544", "H -2.907 -0.130 -2.973", "H -0.531 -1.403 2.809", "H -2.368 -1.513 -2.547", "H 0.795 -2.867 2.150", "H 1.686 1.895 1.858"], "saddle 2": ["O 1.716 2.735 0.008", "Si 1.227 2.063 -1.386", "O 2.225 0.856 -1.920", "O 1.174 3.278 -2.471", "O -0.223 1.330 -1.167", "Sn -1.092 0.342 0.557", "O 0.535 0.998 1.656", "O -2.312 1.839 1.122", "O -2.525 -0.456 -0.656", "O 2.147 -0.981 1.359", "P 1.450 -1.881 0.261", "O 2.316 -1.730 -1.060", "O 1.429 -3.315 0.662", "O 0.062 -1.283 -0.027", "O -1.680 -0.896 2.262", "O -1.666 0.475 -2.891", "O -0.758 -3.331 2.382", "H 1.394 2.232 0.802", "H 3.128 1.089 -2.189", "H 1.164 3.076 -3.419", "H 0.291 1.240 2.564", "H -1.874 2.421 1.763", "H -0.454 -3.539 3.279", "H 1.605 -0.152 1.589", "H 2.310 -0.804 -1.424", "H -0.861 0.956 -2.124", "H -2.639 -0.952 2.411", "H -1.314 -1.848 2.296", "H -1.229 -0.192 -3.448", "H -2.184 -0.028 -2.176", "H 0.039 -3.432 1.806", "H -3.401 -0.109 -0.422"], "intermediate 2": ["O 2.080 2.340 0.097", "Si 1.399 1.985 -1.327", "O 2.112 0.729 -2.112", "O 1.438 3.246 -2.351", "O -0.151 1.484 -1.012", "Sn -1.052 0.289 0.646", "O 0.654 0.785 1.702", "O -2.159 1.815 1.335", "O -2.572 -0.217 -0.589", "O 2.140 -1.271 1.248", "P 1.369 -2.033 0.097", "O 2.239 -1.870 -1.220", "O 1.228 -3.484 0.401", "O 0.042 -1.290 -0.146", "O -1.642 -1.056 2.243", "O -0.984 -3.551 2.048", "O -2.091 1.492 -2.626", "H 1.669 1.857 0.866", "H 2.938 0.886 -2.597", "H 1.207 4.132 -2.031", "H 0.464 1.038 2.620", "H -1.633 2.395 1.908", "H -2.500 0.803 -2.040", "H 1.660 -0.429 1.547", "H 2.237 -0.943 -1.576", "H -0.863 1.552 -1.767", "H -2.585 -1.026 2.476", "H -1.380 -2.043 2.158", "H -0.174 -3.633 1.483", "H -0.732 -3.909 2.913", "H -1.912 1.048 -3.470", "H -2.448 -1.120 -0.924"], "saddle 3": ["O 1.949 2.353 0.605", "Si 1.167 2.436 -0.815", "O 1.746 1.383 -1.951", "O 1.416 3.912 -1.471", "O -0.398 2.077 -0.541", "Sn -0.785 -0.221 1.577", "O 1.051 0.423 2.248", "O -1.832 1.446 1.789", "O -2.387 -1.065 0.355", "O 2.518 -1.372 0.991", "P 1.547 -1.709 -0.216", "O 2.251 -1.210 -1.539", "O 1.271 -3.166 -0.312", "O 0.302 -0.806 -0.051", "O -1.045 -1.597 2.977", "O -1.518 -3.471 -0.270", "O -2.124 0.471 -1.874", "H 1.654 1.671 1.267", "H 2.388 1.716 -2.598", "H 1.303 4.703 -0.922", "H 1.079 0.641 3.193", "H -1.495 2.059 1.105", "H -0.963 1.559 -1.167", "H 2.142 -0.659 1.592", "H 2.126 -0.233 -1.710", "H -2.904 0.904 -2.257", "H -1.889 -2.065 2.867", "H -0.531 -3.435 -0.267", "H -1.752 -4.139 0.393", "H -2.427 -0.549 -0.497", "H -1.742 -0.051 -2.598", "H -2.117 -2.007 0.098"], "the products' complex": ["O 4.433 2.255 0.983", "Si 3.000 1.476 0.813", "O 3.162 0.370 -0.355", "O 2.690 0.929 2.308", "O 1.793 2.507 0.315", "Sn -0.678 -0.249 -1.384", "O 1.249 -0.766 -1.748", "O -2.566 0.096 -0.691", "O -1.275 -0.044 -3.301", "O -0.075 -0.341 0.608", "P -0.734 -0.091 1.977", "O 0.152 0.568 2.976", "O -1.185 -1.491 2.569", "O -2.044 0.758 1.731", "O -1.185 -2.379 -1.286", "O -2.695 -2.887 0.834", "O -0.206 1.891 -1.261", "H 4.908 2.510 0.178", "H 2.392 -0.038 -0.854", "H 1.740 0.771 2.571", "H -1.763 -2.032 1.962", "H -3.064 0.684 -1.281", "H -0.527 -0.119 -3.914", "H -0.053 2.314 -2.123", "H 1.466 -0.712 -2.692", "H -2.413 0.593 0.794", "H -0.408 -2.964 -1.268", "H -1.762 -2.634 -0.504", "H -3.577 -2.492 0.728", "H -2.852 -3.819 1.062", "H 1.506 3.205 0.925", "H 0.573 2.131 -0.671"], "intermediate 3": ["O 0.311 2.834 0.004", "Si -1.199 2.430 0.485", "O -1.346 2.414 2.134", "O -2.139 3.617 -0.142", "O -1.626 0.948 0.012", "Sn -0.653 -0.695 -0.598", "O -0.823 0.038 -2.642", "O -0.551 -1.473 1.376", "O -2.139 -1.980 -0.930", "O 1.255 0.304 -0.353", "P 2.133 -0.855 -0.950", "O 2.957 -0.492 -2.140", "O 3.108 -1.415 0.159", "O 0.982 -1.899 -1.210", "O -1.536 -0.048 3.293", "O 1.267 0.205 -4.121", "O 1.811 -2.342 2.288", "H 0.905 2.066 -0.149", "H -1.137 3.213 2.641", "H -3.049 3.705 0.178", "H -2.473 -0.247 3.444", "H -0.963 -0.906 2.119", "H -2.442 -1.916 -1.850", "H 1.867 -3.305 2.407", "H -1.306 0.878 -2.718", "H 0.330 -1.803 1.709", "H -1.516 0.882 2.959", "H 2.658 -1.763 0.981", "H 1.269 -0.483 -4.805", "H 1.980 -0.056 -3.478", "H 2.062 -1.957 3.145", "H 0.005 0.104 -3.250"], "saddle 4": ["O -0.030 2.610 0.773", "Si -1.086 1.652 1.600", "O -0.434 1.018 2.955", "O -2.266 2.698 2.032", "O -1.686 0.493 0.622", "Sn -0.937 -0.962 -0.478", "O -0.844 0.238 -2.219", "O -0.941 -2.243 1.294", "O -2.342 -2.161 -1.177", "O 1.367 0.451 0.140", "P 2.061 -0.753 -0.446", "O 2.986 -0.594 -1.610", "O 2.835 -1.436 0.798", "O 0.881 -1.762 -0.816", "O 0.946 -1.384 2.871", "O -0.961 2.809 -1.855", "O 1.277 -0.052 -3.696", "H 0.723 2.059 0.452", "H 0.098 0.190 2.912", "H -2.985 2.380 2.598", "H 3.398 -2.194 0.566", "H -1.788 -2.242 1.774", "H -2.661 -1.857 -2.043", "H 1.228 -0.812 -4.296", "H -0.925 1.244 -2.073", "H -0.229 -1.983 1.966", "H 1.141 -1.846 3.701", "H 1.752 -1.451 2.314", "H -1.864 3.163 -1.877", "H -0.664 2.913 -0.922", "H 1.984 -0.280 -3.038", "H -0.034 0.092 -2.822"]}, "notes_on_the_results": {"doubts": ["For saddle 3: the surface is so flat that the vibrations don't confirm it as a saddle."]}, "run_times": ["search by a learned potential (OrbMol-v2) plus a model of solvation (32 atoms): 933 s on 32 vCPUs (AMD EPYC).", "convergence of saddles, with the descents to their ends, by B3LYP-D4 in C-PCM water, in PySCF, 17 runs (32 atoms): 510 to 2,660 s each on 16 vCPUs (AMD EPYC, Intel Xeon).", "relaxation of the lowest candidates by B3LYP-D4 in C-PCM water, in PySCF, 8 runs (32 atoms): 597 to 1,161 s each on 16 vCPUs (AMD EPYC, Intel Xeon).", "search by a learned potential (OrbMol-v2) plus a model of solvation, 6 runs (14 to 32 atoms): 163 to 2,958 s each on 16 vCPUs (AMD EPYC, Intel Xeon).", "vibrations by B3LYP-D4 in C-PCM water, in PySCF, 12 runs (32 atoms): 1,231 to 2,250 s each on 32 vCPUs (AMD EPYC, Intel Xeon).", "def2-TZVPD single points in PySCF, in four functionals in SMD water, and in ωB97M-V also in C-PCM and a vacuum, 15 runs (32 atoms): 1,124 to 1,765 s each on 8 vCPUs (AMD EPYC, Intel Xeon).", "relaxation of the lowest candidates by B3LYP-D4 in C-PCM water, in PySCF, 2 runs (14 to 15 atoms): 231 to 271 s each on 8 vCPUs (AMD EPYC).", "vibrations by B3LYP-D4 in C-PCM water, in PySCF, 4 runs (14 to 17 atoms): 212 to 228 s each on 16 vCPUs (AMD EPYC, Intel Xeon).", "relaxation of the lowest candidates by B3LYP-D4 in C-PCM water, in PySCF, 4 runs (8 to 17 atoms): 57 to 276 s each on 4 vCPUs (AMD EPYC, Intel Xeon).", "def2-TZVPD single points in PySCF, in four functionals in SMD water, and in ωB97M-V also in C-PCM and a vacuum, 6 runs (8 to 17 atoms): 118 to 347 s each on 4 vCPUs (AMD EPYC, Intel Xeon).", "search by a learned potential (OrbMol-v2) plus a model of solvation, 2 runs (8 to 9 atoms): 161 to 208 s each on 4 vCPUs (AMD EPYC).", "vibrations by B3LYP-D4 in C-PCM water, in PySCF, 2 runs (8 to 9 atoms): 62 to 79 s each on 4 vCPUs (AMD EPYC)."]}